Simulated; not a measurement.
{"formula": "Ca3PbSe4", "space_group": "Cmmm", "property": "band gap", "method": {"name": "HSE06, without phonons or spin–orbit coupling, but for the values that name the coupling", "program": "dft", "known_error": "In our tests on 56 compounds of Tl, Pb or Bi, HSE06 without spin–orbit coupling missed the measured gap by 0.5 eV on average, and was usually too wide."}, "notes": ["The change that spin–orbit coupling makes to the gap is from HSE06 made self-consistent with it.", "In our tests on 16 gaps under 4 eV, HSE06 with the coupling was 0.2 eV narrower than measured on average, and it can be 1 eV narrower in an ionic crystal.", "Coordinates of k are in the reciprocal axes of the conventional cell."], "structure": {"cell": {"a": 8.476, "b": 11.966, "c": 4.22}, "sites": [["Ca", "2a", 0, 0, 0], ["Ca", "4f", 0.25, 0.25, 0.5], ["Pb", "2b", 0.5, 0, 0], ["Se", "4h", 0.2408, 0, 0.5], ["Se", "4i", 0, 0.2458, 0]], "relaxed_in": "r²SCAN+rVV10", "starting_structure": "a calculated one from the Alexandria database"}, "values": {"band_gap_eV": 2.94, "gap_type": "indirect", "valence_top_at": "zone-boundary point k = (0.5, 0.5, 0)", "conduction_bottom_at": "Γ", "least_direct_gap_eV": 2.97, "least_direct_gap_at": "zone-boundary point k = (0.5, 0.5, 0)", "band_gap_with_spin_orbit_eV": 2.58, "gap_type_with_spin_orbit": "direct, or nearly so", "least_direct_gap_with_spin_orbit_eV": 2.58}, "ground_state": {"method": "r²SCAN+rVV10", "program": "dft", "energy_above_hull_meV_per_atom": 19, "band_gap_eV": 2.49, "band_gap_with_spin_orbit_eV": 2.29, "magnetic_order": "none"}, "run_times": {"this_property": ["HSE06 single point with band energies (8 atoms, 54 k-points, bands at 5 k-points): 18 s on 16 vCPUs (Intel Xeon).", "HSE06 single point (8 atoms, 16 k-points): 9 s on 16 vCPUs (AMD EPYC).", "HSE06+SOC single point (8 atoms, 16 k-points): 70 s on 16 vCPUs (Intel Xeon).", "Together these used 26 vCPU-minutes."]}}